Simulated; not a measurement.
{"formula": "C11H16Cl3N5Pd", "space_group": "P-1", "property": "point defect", "of": {"defect": "Pd vacancy"}, "method": {"name": "r²SCAN+rVV10 supercell at one k-point, searched from several starting structures in PBEsol, corrected for its size, and set against HSE06's band edges", "program": "VASP 6.6.1, with our DFT code for the band edges and the permittivity, and pydefect 0.10.1 for the correction"}, "notes": ["Charges from +2 to −2 were calculated, in a supercell of 144 atoms whose images lie 11.0 Å apart. There, at one mean-value k-point, away from Γ, VASP relaxed 14 defect structures with PBEsol, and then, with r²SCAN+rVV10, the best at each charge that the defect held. A relaxation stops, often at its first step in the second functional, once it is predicted to gain under 4 meV more in the first or 8 meV in the second, and that gain is counted. One that runs out of steps may have up to 50 meV left. The size correction (after Kumagai and Oba) uses a static permittivity of 3.1 to 4.5 by axis.", "Only the nearest neighbours are listed, so longer bonds may be left out.", "The remaining notes are on the crystal's structure and ground state.", "In a crystal of molecules, the gap in r²SCAN+rVV10 was typically 35 to 45% narrower than by G₀W₀ in our tests."], "caution": "Some of these results are doubtful; see the notes after them.", "values": {"stable_charges": null, "transition_levels": null, "formation_energy_with_fermi_level_at_valence_band_top_eV": null, "formation_energy_with_fermi_level_in_mid_gap_eV": null}, "structure": {"cell": {"a": 8.2, "b": 8.446, "c": 11.504, "alpha": 79.25, "beta": 67.91, "gamma": 82.27}, "sites": [["Pd", "2i", 0.1022, 0.3167, 0.4334], ["C", "2i", 0.0083, 0.2031, 0.9653], ["C", "2i", 0.0507, 0.2225, 0.0675], ["C", "2i", 0.0933, 0.2885, 0.8464], ["C", "2i", 0.1764, 0.3273, 0.0528], ["C", "2i", 0.2137, 0.5765, 0.6358], ["C", "2i", 0.2132, 0.4005, 0.8312], ["C", "2i", 0.2547, 0.4183, 0.9352], ["C", "2i", 0.2668, 0.7812, 0.444], ["C", "2i", 0.3538, 0.8976, 0.1489], ["C", "2i", 0.378, 0.9776, 0.2492], ["C", "2i", 0.461, 0.9243, 0.8058], ["N", "2i", 0.0506, 0.5617, 0.6541], ["N", "2i", 0.1038, 0.803, 0.4496], ["N", "2i", 0.2973, 0.4944, 0.7135], ["N", "2i", 0.3174, 0.6767, 0.5346], ["N", "2i", 0.4004, 0.8562, 0.3515], ["H", "2i", -0.0138, 0.4863, 0.733], ["H", "2i", 0.088, 0.8803, 0.0228], ["H", "2i", 0.0835, 0.8863, 0.3799], ["H", "2i", 0.0711, 0.2626, 0.765], ["H", "2i", 0.2119, 0.3395, 0.1323], ["H", "2i", 0.2454, 0.8181, 0.1894], ["H", "2i", 0.2618, 0.0589, 0.2904], ["H", "2i", 0.3496, 0.5035, 0.9235], ["H", "2i", 0.3284, 0.9898, 0.0765], ["H", "2i", 0.3421, 1.0026, 0.8446], ["H", "2i", 0.4186, 0.5292, 0.7009], ["H", "2i", 0.4427, 0.6861, 0.5293], ["H", "2i", 0.4471, 0.8668, 0.733], ["H", "2i", 0.4737, 0.8241, 0.1039], ["H", "2i", 0.4732, 0.8301, 0.8817], ["H", "2i", 0.4835, 0.151, 0.6345], ["Cl", "2i", 0.0538, 0.889, 0.7851], ["Cl", "2i", 0.2847, 0.1676, 0.5342], ["Cl", "2i", 0.3294, 0.4635, 0.284]], "relaxed_in": "r²SCAN+rVV10", "starting_structure": "a measured one from the Crystallography Open Database"}, "ground_state": {"method": "r²SCAN+rVV10", "program": "our DFT code", "energy_above_hull_meV_per_atom": 199, "magnetic_order": "none"}, "notes_on_the_results": {"notes": ["The band edges are HSE06's, by our DFT code, 3.9 eV apart. Aligned by the mean electrostatic potential, HSE06's valence-band top lies 0.69 eV below r²SCAN+rVV10's, and its conduction-band bottom 0.66 eV above r²SCAN+rVV10's, whose gap is 2.51 eV with the supercell's settings. Unless it is said below, a deep level stays put while those edges move, so its depth changes by that edge's shift.", "The defect's levels aren't settled, since at a charge of +2 a run didn't finish or didn't settle.", "The study goes on without counting those runs of the defect, so none of the numbers below is settled. That leaves no calculated state at a charge of +2, though one there may be stable. It may lie far lower, so any formation energy below may be far too high, and any charge beyond those that were calculated is a guess. As the Fermi level rises through the gap, the defect's charge goes from 0 to −2. (0/−2) lies 3.09 eV above the valence-band top and 0.77 eV below the conduction-band bottom. It takes more than one electron at once (negative U), and there the charge −1 lies 0.32 eV higher.", "At a charge of 0, one H atom nearby moves 1.3 Å towards the site, and then has 1 N at 1.06 Å, while one other H atom moves 1.1 Å towards the site, and two N have formed a bond of 1.40 Å. At a charge of −2, its 2 nearest N (at first 1.97 Å away) move by up to 0.4 Å outwards and 0.2 Å inwards, and its 2 nearest Cl (at first 2.32 Å away) move by 0.2 to 0.5 Å outwards.", "Formation energy, not settled: 1.64 eV with the Fermi level in mid-gap (1.64 eV at the valence-band top and 0.10 eV at the conduction-band bottom), with a chemical potential, counted from the element at 0 K, of 0.00 eV for Pd, in equilibrium with elemental C, elemental Pd and solid C₃H₆N₆. By these energies the crystal can't form from Cl₂, H₂ and N₂ at 1000 K and 1 bar (−1.20 eV for Cl, −0.71 eV for H and −1.03 eV for N), so, of the growths that its competing phases allow, the one that needs the least of those gases is taken, whether or not it is the best. These energies put the crystal 199 meV per atom above its competing phases of other formulas, so it is taken as level with them, which narrows the chemical potentials' range or fixes them.", "At a charge of −2 the defect can capture a hole from the valence-band top, which frees 2.78 eV. Its luminescence isn't settled, since its levels aren't, so these numbers are only for information. The atoms then move, by 5.6 amu^½ Å in mass-weighted distance, and give 0.88 eV to phonons, so the emission peaks at 1.89 eV. Of that relaxation, 0.13 eV is the correction for the cell's size, mostly for the ions' polarisation beyond it. The motion and its forces are only those within the cell. By the forces that set off that motion, the phonons' mean energy is 49 meV, and so the Huang–Rhys factor is 18. That makes the band 0.49 eV wide at half its height in the cold, and 0.57 eV at 300 K. The two states' parabolas cross 1.0 eV up, which is the classical barrier to capture without light. Any error in HSE06's gap passes into these energies. This capture is at the level (−1/−2), 2.78 eV above the valence-band top and 1.09 eV below the conduction-band bottom. That isn't among the levels above, since the state at a charge of −1 misses being stable by 0.32 eV where it comes nearest. In that state, with one unpaired electron and 86% of the atoms' spin on two N, its 2 nearest N (at first 1.97 Å away) move about 0.05 Å inwards, and its 2 nearest Cl (at first 2.32 Å away) move about 0.15 Å outwards.", "At a charge of +2 at least one starting structure didn't settle, or rearranged the whole cell, and is left out.", "The remaining notes are on the crystal's structure and ground state.", "Its volume ends 7% smaller than in the measured structure from which it began. The calculation leaves out thermal and zero-point expansion."], "on_the_method": {"known_error": "This sort of defect wasn't checked systematically, but donors' levels deeper than 0.1 eV were 0.4 eV from measured ones on average, and anion vacancies' 0.6 eV; formation energies were 0.5 eV off for Schottky and Frenkel pairs, nearly all in halides, and a like calculation of neutral oxygen vacancies was 0.8 eV off."}}, "run_times": {"this_property": ["Our DFT code, r²SCAN single point, 2 runs (72 atoms): 17 s (18 k-points) and 48 s (72 k-points) on 16 vCPUs (Intel Xeon).", "Our DFT code, r²SCAN single point with band energies, 4 runs (72 atoms): from 16 s (36 k-points, bands at 4 k-points) to 73 s (18 k-points, bands at 60 k-points) on 16 vCPUs, summing to 3.2 min.", "Our DFT code, HSE06 single point with band energies (72 atoms, 12 k-points, bands at 3 k-points): 5.2 min on 32 vCPUs (Intel Xeon).", "Our DFT code, r²SCAN DFPT Γ-point phonons, permittivity and Born charges with their ground state (72 atoms, 24 k-points, further k-points of its own for the field's response): 7.3 min on 16 vCPUs (Intel Xeon).", "pydefect, finite-size charge corrections, 18 runs: 2 to 4 s each on 4 vCPUs, summing to 42 s.", "Its runs, timed or not, include those on the perfect crystal, and any on an element, but not those behind its hull of competing phases."]}}